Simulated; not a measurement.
{"formula": "Cs2PtHgH6", "space_group": "P-3m1", "property": "electric field gradients and quadrupole couplings", "method": {"name": "r²SCAN", "program": "dft", "known_error": "These runs use's own PAW data, which differ from the ground state's."}, "notes": ["The gradients are for atoms at rest. Vzz is the tensor's principal value of largest size. A coupling is the size of eQVzz/h, for the isotope's tabulated quadrupole moment Q (Stone, IAEA, INDC(NDS)-0833, 2021).", "Spin–orbit coupling is left out, which can move the gradients at and beside Pt and Hg. In our tests it moved some heavy elements' by next to nothing, and Bi's in Bi₂Se₃ by over half.", "We haven't compared a gradient at Hg with measurement, so the known error doesn't cover it.", "Our tests had no ²H.", "The remaining notes are on the crystal's structure and ground state.", "The gap in r²SCAN is typically 20 to 30% too narrow, by our tests.", "With spin–orbit coupling a gap in r²SCAN is usually too narrow, so it needn't be nearer the real one than the gap without."], "structure": {"cell": {"a": 6.03, "c": 8.072}, "sites": [["Cs", "2d", "1/3", "2/3", 0.1859], ["Pt", "1a", 0, 0, 0], ["Hg", "1b", 0, 0, 0.5], ["H", "6i", 0.1284, 0.8716, 0.8828]], "relaxed_in": "r²SCAN", "starting_structure": "a calculated one from the Alexandria database"}, "values": {"sites": {"Cs": {"Vzz_1e21_V_per_m2": 10.6, "asymmetry": 0.0, "isotope": "133Cs", "quadrupole_coupling_size_MHz": 0.878, "highest_NQR_line_MHz": 0.188}, "Pt": {"Vzz_1e21_V_per_m2": null}, "Hg": {"Vzz_1e21_V_per_m2": -12.9, "asymmetry": 0.0, "Vzz_axis": "along c", "isotope": "201Hg", "quadrupole_coupling_size_MHz": 121, "highest_NQR_line_MHz": 60.3}, "H": {"Vzz_1e21_V_per_m2": 1.27, "asymmetry": 0.06, "isotope": "2H", "quadrupole_coupling_size_MHz": 0.088, "highest_NQR_line_MHz": 0.067}}}, "ground_state": {"method": "r²SCAN", "program": "dft", "energy_above_hull_meV_per_atom": 74, "magnetic_order": "none"}, "notes_on_the_results": {"notes": ["In 10²¹ V/m², Vzz comes out as +0.1 (asymmetry 0.00) at Pt. That isn't given as a value, since it's what is left of large parts that cancel, on which our codes have disagreed."]}, "run_times": {"this_property": ["r²SCAN single point with electric field gradients (10 atoms, 144 k-points): 20 s on 4 vCPUs (Intel Xeon)."]}}